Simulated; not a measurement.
{"formula": "NiPt12Cu6", "space_group": "R-3", "property": "Bader charges", "method": {"name": "r²SCAN, with Bader's analysis of the density", "program": "our DFT code", "known_error": "In our tests on over 100 crystals, our DFT code's and VASP's mean charges of an element differed by 0.01 e in the median, and by about 0.3 e at most, in perchlorates, where our DFT code's match a calculation with all the electrons."}, "notes": ["Sites are numbered by element in the order of the structure's list, and are given only where an element's atoms differ by 0.05 e or more.", "A Bader charge is not an oxidation state: in a salt it's usually smaller, and in an alloy it also counts how the atoms share the space.", "Our own script averages the atoms' charges, and gives any maximum of the density on a bond between two like atoms of a non-metal or metalloid to those atoms.", "The values leave out spin–orbit coupling.", "The remaining notes are on the crystal's structure and ground state.", "r²SCAN can give a metal moments that are too large, or that the real one lacks, and can choose the wrong order."], "caution": "Some of these results are doubtful; see the notes after them.", "values": {"mean_charges_e": null}, "structure": {"cell": {"a": 11.781, "c": 6.64}, "sites": [["Ni", "3a", 0, 0, 0], ["Pt", "18f", 0.0172, 0.1423, 0.6663], ["Pt", "18f", 0.07, 0.5621, 0.6686], ["Cu", "18f", 0.0355, 0.2825, 0.3332]], "relaxed_in": "r²SCAN", "starting_structure": "a calculated one from the Alexandria database"}, "ground_state": {"method": "r²SCAN", "program": "our DFT code", "energy_above_hull_meV_per_atom": 34, "magnetic_order": "ferromagnetic"}, "notes_on_the_results": {"notes": ["A run for this analysis departs from the ground state's: a moment differs by 0.18 μB. So one of the two isn't converged, or they are in different states. For that reason its figures, which follow, don't count as the crystal's values.", "Bader charges, in e, as each element's mean: Ni +0.48, Pt −0.24 and Cu +0.41.", "Where an element's atoms differ, their charges by site are: Pt1 −0.21 and Pt2 −0.27.", "The atoms' regions have mean volumes, in Å³, of: Ni 9.9, Pt 16.2 and Cu 10.3."]}, "run_times": {"this_property": ["Our DFT code, r²SCAN single point with Bader charges (19 atoms, 392 k-points, spin-polarised): 4.6 min on 16 vCPUs (Intel Xeon)."]}}